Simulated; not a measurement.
{"series": "Ions by the loss of H from fluoroethanes, in the gas", "what_changes": "the number and places of the fluorines", "about": "These values are gathered from the members' own records, and the series may have further members that aren't given here. A pair of members is compared in the methods that have both. The methods disagree on it if two put it in opposite orders, each by more than any stated margin, and it's otherwise too close to tell if one is within that margin. Signs are counted likewise. A percentage is null where the mean size is within the margin. Agreement between methods doesn't show that they're right.", "quantities": [{"quantity": "the threshold at 0 K of dissociative attachment, with the electron on what is lost, in eV"}, {"quantity": "the threshold at 0 K of dissociative ionisation, in eV", "methods_and_checks": ["A threshold is the least energy that an electron has to bring for the parts at rest, with no barrier or resonance calculated, and a negative one means that the step gives out energy. Single points in PySCF, in a triple-zeta basis with diffuse functions (quadruple zeta for CCSD(T)), on ωB97X-D3(BJ) structures, with a shared spin–orbit shift and, unless the value is vertical, zero-point energy. A member may never have been made. Each ion has the lowest form that any start reached. Other isomers weren't searched for, and may lie lower. The check that follows covers only the members that are marked as within it. On 16 measured thresholds of dissociative ionisation (of halomethanes, three hydrides and three carbonyls), ωB97M-V is off by a mean of 0.25 eV (2.1%), which passes the limit of 3% that was set beforehand, as do its trends."], "members": [{"member": "e⁻ + C2H6 → C2H5⁺ + H + 2 e⁻", "note": "It's within the check.", "ωB97M-V": 12.26, "PBE0-D3(BJ)": 12.29, "r²SCAN-D4": 12.33, "B2GP-PLYP-D3(BJ)": 12.28, "CCSD(T)": 12.37}, {"member": "e⁻ + C2H5F → CH2FCH2⁺ (rearranged) + H + 2 e⁻", "note": "CH2FCH2⁺ has 1 stretched or broken C–H bond (2.03 Å) and 1 new C–H contact at a bonding distance (1.11 Å). So this value isn't comparable with an intact ion's.", "ωB97M-V": 11.94, "PBE0-D3(BJ)": 11.92, "r²SCAN-D4": 11.9, "B2GP-PLYP-D3(BJ)": 11.97, "CCSD(T)": 12.1}, {"member": "e⁻ + C2H5F → CH3CHF⁺ + H + 2 e⁻", "note": "It's within the check.", "ωB97M-V": 11.94, "PBE0-D3(BJ)": 11.92, "r²SCAN-D4": 11.9, "B2GP-PLYP-D3(BJ)": 11.97, "CCSD(T)": 12.1}, {"member": "e⁻ + CH3CHF2 → CH3CF2⁺ + H + 2 e⁻", "note": "It's within the check.", "ωB97M-V": 11.89, "PBE0-D3(BJ)": 11.84, "r²SCAN-D4": 11.81, "B2GP-PLYP-D3(BJ)": 11.93, "CCSD(T)": 12.06}, {"member": "e⁻ + CH3CHF2 → CHF2CH2⁺ (rearranged) + H + 2 e⁻", "note": "CHF2CH2⁺ has 1 stretched or broken C–H bond (2.04 Å) and 1 new C–H contact at a bonding distance (1.10 Å). So this value isn't comparable with an intact ion's.", "ωB97M-V": 11.89, "PBE0-D3(BJ)": 11.84, "r²SCAN-D4": 11.81, "B2GP-PLYP-D3(BJ)": 11.94, "CCSD(T)": 12.06}, {"member": "e⁻ + CH2FCH2F → CH2FCHF⁺ + H + 2 e⁻", "note": "It's within the check.", "ωB97M-V": 12.58, "PBE0-D3(BJ)": 12.54, "r²SCAN-D4": 12.51, "B2GP-PLYP-D3(BJ)": 12.63, "CCSD(T)": 12.75}, {"member": "e⁻ + CH3CF3 → CF3CH2⁺ (rearranged) + H + 2 e⁻", "note": "So this value isn't comparable with an intact ion's.", "ωB97M-V": 13.36, "PBE0-D3(BJ)": 13.29, "r²SCAN-D4": 13.31, "B2GP-PLYP-D3(BJ)": 13.39, "CCSD(T)": 13.53}, {"member": "e⁻ + CH2FCHF2 → CH2FCF2⁺ + H + 2 e⁻", "note": "It's within the check.", "ωB97M-V": 12.48, "PBE0-D3(BJ)": 12.42, "r²SCAN-D4": 12.38, "B2GP-PLYP-D3(BJ)": 12.54, "CCSD(T)": 12.66}, {"member": "e⁻ + CH2FCHF2 → CHF2CHF⁺ + H + 2 e⁻", "note": "It's within the check.", "ωB97M-V": 13.44, "PBE0-D3(BJ)": 13.44, "r²SCAN-D4": 13.44, "B2GP-PLYP-D3(BJ)": 13.48, "CCSD(T)": 13.57}, {"member": "e⁻ + CH2FCF3 → CF3CHF⁺ + H + 2 e⁻", "note": "It's within the check.", "ωB97M-V": 13.85, "PBE0-D3(BJ)": 13.83, "r²SCAN-D4": 13.81, "B2GP-PLYP-D3(BJ)": 13.89, "CCSD(T)": 13.96}, {"member": "e⁻ + CHF2CHF2 → CHF2CF2⁺ + H + 2 e⁻", "note": "It's within the check.", "ωB97M-V": 13.16, "PBE0-D3(BJ)": 13.13, "r²SCAN-D4": 13.11, "B2GP-PLYP-D3(BJ)": 13.23, "CCSD(T)": 13.32}, {"member": "e⁻ + C2HF5 → C2F5⁺ + H + 2 e⁻", "note": "It's within the check.", "ωB97M-V": 13.51, "PBE0-D3(BJ)": 13.47, "r²SCAN-D4": 13.43, "B2GP-PLYP-D3(BJ)": 13.58, "CCSD(T)": 13.67}], "agreement": {"margin": 0.05, "all methods": {"on_each_member's_sign": {"agree": 12, "disagree": 0}, "on_each_pair's_order": {"agree": 57, "disagree": 0, "too_close_to_tell": 9}}, "PBE0-D3(BJ) against ωB97M-V": {"on_each_member's_sign": {"agree": 12, "disagree": 0}, "on_each_pair's_order": {"agree": 59, "disagree": 0, "too_close_to_tell": 7}, "mean_difference": -0.0308, "mean_absolute_difference_as_percent_of_the_mean_size": 0.3, "mean_absolute_difference_in_changes_between_members_as_percent_of_their_mean_size": 3.7}, "r²SCAN-D4 against ωB97M-V": {"on_each_member's_sign": {"agree": 12, "disagree": 0}, "on_each_pair's_order": {"agree": 58, "disagree": 0, "too_close_to_tell": 8}, "mean_difference": -0.0467, "mean_absolute_difference_as_percent_of_the_mean_size": 0.5, "mean_absolute_difference_in_changes_between_members_as_percent_of_their_mean_size": 5.6}, "B2GP-PLYP-D3(BJ) against ωB97M-V": {"on_each_member's_sign": {"agree": 12, "disagree": 0}, "on_each_pair's_order": {"agree": 60, "disagree": 0, "too_close_to_tell": 6}, "mean_difference": 0.0442, "mean_absolute_difference_as_percent_of_the_mean_size": 0.3, "mean_absolute_difference_in_changes_between_members_as_percent_of_their_mean_size": 2.2}, "CCSD(T) against ωB97M-V": {"on_each_member's_sign": {"agree": 12, "disagree": 0}, "on_each_pair's_order": {"agree": 59, "disagree": 0, "too_close_to_tell": 7}, "mean_difference": 0.154, "mean_absolute_difference_as_percent_of_the_mean_size": 1.2, "mean_absolute_difference_in_changes_between_members_as_percent_of_their_mean_size": 3.0}}}, {"quantity": "the threshold at 0 K of dissociative attachment, with the electron on what remains, in eV"}]}